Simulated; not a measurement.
{"formula": "Zn2WO4", "space_group": "C2/c", "property": "point defect", "of": {"defect": "W vacancy"}, "method": {"name": "r²SCAN supercell at one k-point, searched from several starting structures in PBEsol, corrected for its size, and set against HSE06's band edges", "program": "VASP 6.6.1, with our DFT code for the band edges and the permittivity, and pydefect 0.10.1 for the correction"}, "notes": ["Charges from +2 to −4 were calculated, in a supercell of 70 atoms whose images lie 10.2 Å apart. There, at one mean-value k-point, away from Γ, VASP relaxed 46 defect structures with PBEsol, and then, with r²SCAN, the best at each charge that the defect held. A relaxation stops, often at its first step in the second functional, once it is predicted to gain under 4 meV more in the first or 8 meV in the second, and that gain is counted. One that runs out of steps may have up to 50 meV left. The size correction (after Kumagai and Oba) uses a static permittivity of 13 to 31 by axis.", "The band edges are HSE06's, by our DFT code, 1.9 eV apart. Aligned by the mean electrostatic potential, HSE06's valence-band top lies 0.14 eV below r²SCAN's, and its conduction-band bottom 0.36 eV above r²SCAN's, whose gap is 1.37 eV with the supercell's settings. These values leave out spin–orbit coupling, which narrows the ground state's gap by 0.05 eV. Unless it is said below, a deep level stays put while those edges move, so its depth changes by that edge's shift.", "Only the nearest neighbours are listed, so longer bonds may be left out.", "The remaining notes are on the crystal's structure and ground state.", "The gap in r²SCAN is typically 20 to 30% too narrow, by our tests."], "caution": "Some of these results are doubtful; see the notes after them.", "values": {"stable_charges": null, "transition_levels": null, "formation_energy_with_fermi_level_at_valence_band_top_eV": null, "formation_energy_with_fermi_level_in_mid_gap_eV": null}, "structure": {"cell": {"a": 7.924, "b": 10.906, "c": 4.787, "beta": 115.23}, "sites": [["Zn", "8f", 0.1433, 0.1192, 0.4662], ["W", "4e", 0, 0.6029, 0.25], ["O", "8f", 0.1522, 0.4502, 0.1577], ["O", "8f", 0.1512, 0.2948, 0.676]], "relaxed_in": "r²SCAN", "starting_structure": "a calculated one from the Open Quantum Materials Database"}, "ground_state": {"method": "r²SCAN", "program": "our DFT code", "energy_above_hull_meV_per_atom": 92, "magnetic_order": "none"}, "notes_on_the_results": {"notes": ["The defect's levels aren't settled, since at a charge of +1 the whole cell rearranged. Started from the same rearrangement, the perfect supercell gains nothing that matters in PBEsol, so the rearrangement is the defect's own, and reaches too far for this cell.", "The study goes on without counting those runs of the defect, so none of the numbers below is settled. That leaves no calculated state at a charge of +1, though one there may be stable. It may lie far lower, so any formation energy below may be far too high, and any charge beyond those that were calculated is a guess. As the Fermi level rises through the gap, the defect's charge goes from 0 to −1, then −2. (0/−1) lies 0.54 eV above the valence-band top and 1.33 eV below the conduction-band bottom. (−1/−2) lies 0.56 eV above the valence-band top and 1.31 eV below the conduction-band bottom.", "At a charge of −2, one O atom nearby moves 2.1 Å away from the site, and then has 4 Zn at 1.89 to 2.13 Å, while one other O atom moves 1.6 Å. At a charge of −1, with one unpaired electron and 37% of the atoms' spin on two Zn, one O atom nearby moves 2.3 Å away from the site, and then has 3 Zn at 1.80 to 1.96 Å, while one other O atom moves 1.8 Å away from the site. At a charge of 0, one O atom nearby moves 2.2 Å away from the site, and then has 3 Zn at 1.80 to 1.96 Å, while one other O atom moves 1.9 Å away from the site.", "Formation energy, not settled: 2.42 eV with the Fermi level in mid-gap (3.18 eV at the valence-band top and 0.55 eV at the conduction-band bottom), under the conditions of growth that favour the defect most, with a chemical potential, counted from the element at 0 K, of −0.10 eV for W, in equilibrium with solid Zn₂W₃O₈ from our own calculations and solid ZnWO₄ from the Materials Project. Under the conditions that favour it least, it costs 0.10 eV more. These energies put the crystal 92 meV per atom above its competing phases of other formulas, so it is taken as level with them, which narrows the chemical potentials' range or fixes them.", "At a charge of −1 the defect can capture an electron from the conduction-band bottom, which frees 1.31 eV. Its luminescence isn't settled, since its levels aren't, so these numbers are only for information. The atoms then rearrange, by 28.0 amu^½ Å in mass-weighted distance, and give 0.54 eV to phonons, so the emission peaks at 0.77 eV. Of that relaxation, 0.16 eV is the correction for the cell's size, mostly for the ions' polarisation beyond it. The motion and its forces are only those within the cell. An atom moves by 1.5 Å or more, so that distance is too long if a like site lies nearer. By the forces that set off that motion, the phonons' mean energy is 32 meV, and so the Huang–Rhys factor is 17. That makes the band 0.31 eV wide at half its height in the cold, and 0.42 eV at 300 K. The two states' parabolas cross 0.28 eV up, which is the classical barrier to capture without light. Any error in HSE06's gap passes into these energies.", "At a charge of +2, +1 and 0 at least one starting structure didn't settle, or rearranged the whole cell, and is left out. At a charge of −2 or above, the vacancy's holes can bond the anions around it in many ways. So further starting structures brought those anions together, or moved one towards the empty site. The most promising new structures, if any, were also relaxed in r²SCAN, and count where it finds them clearly lower. A still lower one isn't ruled out.", "These further numbers aren't settled. A state at a charge of +1 isn't counted, since the whole cell rearranged. If it is counted, then by r²SCAN's own states, at +2, +1, 0, −1, −2, −3 and −4, (+1/0) lies 0.19 eV above the valence-band top."], "on_the_method": {"known_error": "This sort of defect wasn't checked systematically, but donors' levels deeper than 0.1 eV were 0.4 eV from measured ones on average, and anion vacancies' 0.6 eV; formation energies were 0.5 eV off for Schottky and Frenkel pairs, nearly all in halides, and a like calculation of neutral oxygen vacancies was 0.8 eV off."}}, "run_times": {"this_property": ["Our DFT code, r²SCAN single point (14 atoms, 60 k-points): 7 s on 4 vCPUs (AMD EPYC).", "Our DFT code, HSE06 single point with band energies (14 atoms, 90 k-points, bands at 4 k-points): 2.4 min on 16 vCPUs (AMD EPYC).", "Our DFT code, r²SCAN single point with band energies (14 atoms, 96 k-points, bands at 4 k-points): 11 s on 4 vCPUs (AMD EPYC).", "Our DFT code, r²SCAN DFPT Γ-point phonons, permittivity and Born charges with their ground state (14 atoms, 144 k-points, further k-points of its own for the field's response): 2.7 min on 16 vCPUs (AMD EPYC).", "pydefect, finite-size charge corrections, 51 runs: 2 to 3 s each on 4 vCPUs, summing to 2.0 min.", "Its runs, timed or not, include those on the perfect crystal, and any on an element, but not those behind its hull of competing phases."]}}